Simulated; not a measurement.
{"series": "The ions of Ir(O)X3, in the gas", "what_changes": "the ligand X", "about": "These values are gathered from the members' own records, and the series may have further members that aren't given here. A pair of members is compared in the methods that have both. The methods disagree on it if two put it in opposite orders, each by more than any stated margin, and it's otherwise too close to tell if one is within that margin. Signs are counted likewise. A percentage is null where the mean size is within the margin. Agreement between methods doesn't show that they're right.", "quantities": [{"quantity": "the vertical ionisation energy, in eV", "methods_and_checks": ["Single points in PySCF, in a triple-zeta basis with diffuse functions (quadruple zeta for CCSD(T)), on ωB97X-D3(BJ) structures, with a shared spin–orbit shift and, unless the value is vertical, zero-point energy. A member may never have been made. The check that follows covers only the members that are marked as within it. On 24 measured vertical ionisation energies of transition metals' compounds (d⁰ and d¹⁰ halides and oxides, metallocenes and two carbonyls), ωB97M-V is off by a mean of 0.22 eV (2.3%), which passes the limit of 5% that was set beforehand, as do its trends."], "members": [{"member": "IrOF3 (X = F)", "note": "In the reference determinant of CCSD(T), IrOF3⁺ at the neutral's structure is a mixture of spins (⟨S²⟩ is 0.99, against 0.75 for a pure doublet), which makes CCSD(T) and B2GP-PLYP-D3(BJ) less sure.", "ωB97M-V": 11.93, "PBE0-D3(BJ)": 11.67, "r²SCAN-D4": 11.19, "B2GP-PLYP-D3(BJ)": 11.76, "CCSD(T)": 11.8}, {"member": "IrOCl3 (X = Cl)", "note": "In the reference determinant of B2GP-PLYP-D3(BJ), IrOCl3⁺ at the neutral's structure is a mixture of spins (⟨S²⟩ is 0.97, against 0.75 for a pure doublet), which makes B2GP-PLYP-D3(BJ) less sure.", "ωB97M-V": 10.24, "PBE0-D3(BJ)": 9.93, "r²SCAN-D4": 9.58, "B2GP-PLYP-D3(BJ)": 10.04, "CCSD(T)": 10.03}, {"member": "IrOBr3 (X = Br)", "note": "In the reference determinant of B2GP-PLYP-D3(BJ), IrOBr3⁺ at the neutral's structure is a mixture of spins (⟨S²⟩ is 1.01, against 0.75 for a pure doublet), which makes B2GP-PLYP-D3(BJ) less sure.", "ωB97M-V": 9.79, "PBE0-D3(BJ)": 9.44, "r²SCAN-D4": 9.13, "B2GP-PLYP-D3(BJ)": 9.56, "CCSD(T)": 9.56}], "agreement": {"margin": 0.05, "all methods": {"on_each_member's_sign": {"agree": 3, "disagree": 0}, "on_each_pair's_order": {"agree": 3, "disagree": 0}}, "PBE0-D3(BJ) against ωB97M-V": {"on_each_member's_sign": {"agree": 3, "disagree": 0}, "on_each_pair's_order": {"agree": 3, "disagree": 0}, "mean_difference": -0.307, "mean_absolute_difference_as_percent_of_the_mean_size": 2.9, "mean_absolute_difference_in_changes_between_members_as_percent_of_their_mean_size": 4.2}, "r²SCAN-D4 against ωB97M-V": {"on_each_member's_sign": {"agree": 3, "disagree": 0}, "on_each_pair's_order": {"agree": 3, "disagree": 0}, "mean_difference": -0.687, "mean_absolute_difference_as_percent_of_the_mean_size": 6.4, "mean_absolute_difference_in_changes_between_members_as_percent_of_their_mean_size": 3.7}, "B2GP-PLYP-D3(BJ) against ωB97M-V": {"on_each_member's_sign": {"agree": 3, "disagree": 0}, "on_each_pair's_order": {"agree": 3, "disagree": 0}, "mean_difference": -0.2, "mean_absolute_difference_as_percent_of_the_mean_size": 1.9, "mean_absolute_difference_in_changes_between_members_as_percent_of_their_mean_size": 2.8}, "CCSD(T) against ωB97M-V": {"on_each_member's_sign": {"agree": 3, "disagree": 0}, "on_each_pair's_order": {"agree": 3, "disagree": 0}, "mean_difference": -0.19, "mean_absolute_difference_as_percent_of_the_mean_size": 1.8, "mean_absolute_difference_in_changes_between_members_as_percent_of_their_mean_size": 4.7}}}, {"quantity": "the adiabatic ionisation energy, in eV", "methods_and_checks": ["Single points in PySCF, in a triple-zeta basis with diffuse functions (quadruple zeta for CCSD(T)), on ωB97X-D3(BJ) structures, with a shared spin–orbit shift and, unless the value is vertical, zero-point energy. A member may never have been made. Each ion has the lowest form that any start reached. Other isomers weren't searched for, and may lie lower. The check that follows covers only the members that are marked as within it. On 23 measured adiabatic ionisation energies of transition metals' compounds (small oxides, carbonyls, Cp compounds and three monofluorides), ωB97M-V is off by a mean of 0.22 eV (2.9%), which passes the limit of 5% that was set beforehand, as do its trends."], "members": [{"member": "IrOF3 (X = F)", "ωB97M-V": 11.46, "PBE0-D3(BJ)": 11.26, "r²SCAN-D4": 11.05, "B2GP-PLYP-D3(BJ)": 11.63, "CCSD(T)": 11.52}, {"member": "IrOCl3 (X = Cl)", "ωB97M-V": 10.12, "PBE0-D3(BJ)": 9.84, "r²SCAN-D4": 9.56, "B2GP-PLYP-D3(BJ)": 10.08, "CCSD(T)": 10.01}, {"member": "IrOBr3 (X = Br)", "note": "In the reference determinant of B2GP-PLYP-D3(BJ), IrOBr3⁺ is a mixture of spins (⟨S²⟩ is 0.92, against 0.75 for a pure doublet), which makes B2GP-PLYP-D3(BJ) less sure.", "ωB97M-V": 9.67, "PBE0-D3(BJ)": 9.37, "r²SCAN-D4": 9.11, "B2GP-PLYP-D3(BJ)": 9.58, "CCSD(T)": 9.54}], "agreement": {"margin": 0.05, "all methods": {"on_each_member's_sign": {"agree": 3, "disagree": 0}, "on_each_pair's_order": {"agree": 3, "disagree": 0}}, "PBE0-D3(BJ) against ωB97M-V": {"on_each_member's_sign": {"agree": 3, "disagree": 0}, "on_each_pair's_order": {"agree": 3, "disagree": 0}, "mean_difference": -0.26, "mean_absolute_difference_as_percent_of_the_mean_size": 2.5, "mean_absolute_difference_in_changes_between_members_as_percent_of_their_mean_size": 5.6}, "r²SCAN-D4 against ωB97M-V": {"on_each_member's_sign": {"agree": 3, "disagree": 0}, "on_each_pair's_order": {"agree": 3, "disagree": 0}, "mean_difference": -0.51, "mean_absolute_difference_as_percent_of_the_mean_size": 4.9, "mean_absolute_difference_in_changes_between_members_as_percent_of_their_mean_size": 8.4}, "B2GP-PLYP-D3(BJ) against ωB97M-V": {"on_each_member's_sign": {"agree": 3, "disagree": 0}, "on_each_pair's_order": {"agree": 3, "disagree": 0}, "mean_difference": 0.0133, "mean_absolute_difference_as_percent_of_the_mean_size": 1.0, "mean_absolute_difference_in_changes_between_members_as_percent_of_their_mean_size": 14.5}, "CCSD(T) against ωB97M-V": {"on_each_member's_sign": {"agree": 3, "disagree": 0}, "on_each_pair's_order": {"agree": 3, "disagree": 0}, "mean_difference": -0.06, "mean_absolute_difference_as_percent_of_the_mean_size": 1.0, "mean_absolute_difference_in_changes_between_members_as_percent_of_their_mean_size": 10.6}}}, {"quantity": "the adiabatic electron affinity, in eV", "methods_and_checks": ["Single points in PySCF, in a triple-zeta basis with diffuse functions (quadruple zeta for CCSD(T)), on ωB97X-D3(BJ) structures, with a shared spin–orbit shift and, unless the value is vertical, zero-point energy. A member may never have been made. Each ion has the lowest form that any start reached. Other isomers weren't searched for, and may lie lower. The check that follows covers only the members that are marked as within it. On 36 measured adiabatic electron affinities of transition metals' compounds (mostly oxides and carbonyls, with only two halides), ωB97M-V is off by a mean of 0.20 eV (9.8%), which passes the limit of 12% that was set beforehand, as do its trends."], "members": [{"member": "IrOF3 (X = F)", "note": "The methods disagree on the spin of IrOF3⁻: the doublet is lower in B2GP-PLYP-D3(BJ), by up to 0.24 eV. The relaxed IrOF3⁻ is taken as the quartet in every method.", "ωB97M-V": 4.21, "PBE0-D3(BJ)": 4.12, "r²SCAN-D4": 3.95, "B2GP-PLYP-D3(BJ)": 3.8, "CCSD(T)": 4.01}, {"member": "IrOCl3 (X = Cl)", "note": "The methods disagree on the spin of IrOCl3⁻: the quartet is lower in r²SCAN-D4, by up to 0.07 eV. The relaxed IrOCl3⁻ is taken as the doublet in every method. In the reference determinant of B2GP-PLYP-D3(BJ), IrOCl3⁻ is a mixture of spins (⟨S²⟩ is 1.06, against 0.75 for a pure doublet), which makes B2GP-PLYP-D3(BJ) less sure.", "ωB97M-V": 3.87, "PBE0-D3(BJ)": 3.67, "r²SCAN-D4": 3.55, "B2GP-PLYP-D3(BJ)": 3.42, "CCSD(T)": 3.75}, {"member": "IrOBr3 (X = Br)", "note": "In the reference determinant of CCSD(T), IrOBr3⁻ is a mixture of spins (⟨S²⟩ is 0.90, against 0.75 for a pure doublet), which makes CCSD(T) and B2GP-PLYP-D3(BJ) less sure.", "ωB97M-V": 3.69, "PBE0-D3(BJ)": 3.47, "r²SCAN-D4": 3.35, "B2GP-PLYP-D3(BJ)": 3.13, "CCSD(T)": 3.5}], "agreement": {"margin": 0.05, "all methods": {"on_each_member's_sign": {"agree": 3, "disagree": 0}, "on_each_pair's_order": {"agree": 3, "disagree": 0}}, "PBE0-D3(BJ) against ωB97M-V": {"on_each_member's_sign": {"agree": 3, "disagree": 0}, "on_each_pair's_order": {"agree": 3, "disagree": 0}, "mean_difference": -0.17, "mean_absolute_difference_as_percent_of_the_mean_size": 4.3, "mean_absolute_difference_in_changes_between_members_as_percent_of_their_mean_size": 25.0}, "r²SCAN-D4 against ωB97M-V": {"on_each_member's_sign": {"agree": 3, "disagree": 0}, "on_each_pair's_order": {"agree": 3, "disagree": 0}, "mean_difference": -0.307, "mean_absolute_difference_as_percent_of_the_mean_size": 7.8, "mean_absolute_difference_in_changes_between_members_as_percent_of_their_mean_size": 15.4}, "B2GP-PLYP-D3(BJ) against ωB97M-V": {"on_each_member's_sign": {"agree": 3, "disagree": 0}, "on_each_pair's_order": {"agree": 3, "disagree": 0}, "mean_difference": -0.473, "mean_absolute_difference_as_percent_of_the_mean_size": 12.1, "mean_absolute_difference_in_changes_between_members_as_percent_of_their_mean_size": 28.8}, "CCSD(T) against ωB97M-V": {"on_each_member's_sign": {"agree": 3, "disagree": 0}, "on_each_pair's_order": {"agree": 3, "disagree": 0}, "mean_difference": -0.17, "mean_absolute_difference_as_percent_of_the_mean_size": 4.3, "mean_absolute_difference_in_changes_between_members_as_percent_of_their_mean_size": 15.4}}}, {"quantity": "the peak of the total cross section for ionisation by electrons, in Å²", "methods_and_checks": ["The binary-encounter-Bethe (BEB) model, on PySCF's Hartree–Fock orbitals with its threshold moved to DFT's ionisation energy, or on G₀W₀'s levels from ωB97X-D3(BJ). Both have core potentials beyond Ne. On 1 measured peak cross section of a transition metal's compound, BEB on Hartree–Fock's levels is off by 0.30 Å² (2.0%), but that is too few to judge."], "members": [{"member": "IrOF3 (X = F)", "BEB on Hartree–Fock's levels": 7.95, "BEB on G₀W₀'s levels": 9.84}, {"member": "IrOCl3 (X = Cl)", "BEB on Hartree–Fock's levels": 14.4, "BEB on G₀W₀'s levels": 16.8}, {"member": "IrOBr3 (X = Br)", "BEB on Hartree–Fock's levels": 16.7, "BEB on G₀W₀'s levels": 19.4}], "agreement": {"BEB on G₀W₀'s levels against BEB on Hartree–Fock's levels": {"on_each_member's_sign": {"agree": 3, "disagree": 0}, "on_each_pair's_order": {"agree": 3, "disagree": 0}, "mean_difference": 2.33, "mean_absolute_difference_as_percent_of_the_mean_size": 17.9, "mean_absolute_difference_in_changes_between_members_as_percent_of_their_mean_size": 9.3}}}, {"quantity": "the mean static electronic polarisability, in Å³", "methods_and_checks": ["ωB97M-V without its VV10 term, in PySCF, with all electrons in x2c-TZVPPall and diffuse functions. The polarisability is the electronic part alone, from the dipole in small static fields. The check that follows covers only the members that are marked as within it. On 16 measured polarisabilities (of hydrides, halides, three metallocenes and OsO4), ωB97M-V is off by a mean of 0.31 Å³ (3.6%), which passes the limit of 6% that was set beforehand, as do its trends."], "members": [{"member": "IrOF3 (X = F)", "ωB97M-V": 6.31}, {"member": "IrOCl3 (X = Cl)", "ωB97M-V": 12.9}, {"member": "IrOBr3 (X = Br)", "ωB97M-V": 16.3}]}]}